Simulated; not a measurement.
{"formula": "La2Zn2Ga", "space_group": "Cmmm", "property": "Bader charges", "method": {"name": "r²SCAN, with Bader's analysis of the density", "program": "our DFT code", "known_error": "In our tests on over 100 crystals, our DFT code's and VASP's mean charges of an element differed by 0.01 e in the median, and by about 0.3 e at most, in perchlorates, where our DFT code's match a calculation with all the electrons."}, "notes": ["A Bader charge is not an oxidation state: in a salt it's usually smaller, and in an alloy it also counts how the atoms share the space.", "Our own script averages the atoms' charges, and gives any maximum of the density on a bond between two like atoms of a non-metal or metalloid to those atoms.", "Electrons between the atoms, as in an electride, count as an atom's unless the density has a maximum there."], "caution": "The crystal's structure or ground state is in some doubt; see the notes after the results.", "values": {"mean_charges_e": {"La": 1.22, "Zn": -0.67, "Ga": -1.1}, "mean_basin_volumes_Å3": {"La": 24.2, "Zn": 21.6, "Ga": 28.3}}, "structure": {"cell": {"a": 4.504, "b": 13.669, "c": 3.901}, "sites": [["La", "4i", 0, 0.1148, 0], ["Zn", "4j", 0, 0.2989, 0.5], ["Ga", "2c", 0.5, 0, 0.5]], "relaxed_in": "r²SCAN", "starting_structure": "a guess, made by putting other elements into a known structure and scaling its cell"}, "ground_state": {"method": "r²SCAN", "program": "our DFT code", "energy_above_hull_meV_per_atom": 61, "magnetic_order": "ferromagnetic", "kind_of_order_is_decided_in_this_method": false}, "repeats": [{"of": "Bader's analysis", "report": ["The program critic2 divided VASP's r²SCAN density of our DFT code's structure among the atoms by Bader's method.", "Bader charges, in e, as each element's mean: La +1.21, Zn −0.66 and Ga −1.10."]}], "notes_on_the_results": {"notes": ["The remaining notes are on the crystal's structure and ground state.", "Another structure of this formula, one from Alexandria in space group C2/m, lies 27 meV per atom below the crystal.", "The magnetic order is undecided, since the lowest states are too close to rank with confidence. DFT often gives a metal weak moments that the real one lacks, so this one's may not be real."]}, "run_times": {"this_property": ["Our DFT code, r²SCAN single point with Bader charges (5 atoms, 756 k-points, spin-polarised): 92 s on 4 vCPUs (AMD EPYC)."]}}